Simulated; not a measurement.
{"formula": "Tb3Ga5", "space_group": "Pnma", "property": "plasma frequency and Fermi velocity", "method": {"name": "r²SCAN", "program": "Our DFT code and BoltzTraP2 26.3.1", "known_error": "In our tests on 28 metals, its plasma frequencies missed the measured ones by 13% in the median and were mostly too high, most of all in the magnets Fe and FeSn, at 1.7 and 2.6 times the measured."}, "notes": ["BoltzTraP2 interpolated the bands from 990 irreducible k-points. The sums over the Fermi surface are at 300 K, without spin–orbit coupling. The plasma frequency is Drude's, unscreened. All electrons are taken to have one mean free path λ, which isn't calculated. Correlations that make electrons heavier are left out.", "The remaining notes are on the crystal's structure and ground state.", "Tb is calculated as trivalent, with its 4f electrons held in the core, so their moment and levels are left out. Its PAW file is pslibrary's, regenerated with an added f projector that was set by agreement with VASP."], "values": {"plasma_frequency_eV": 2.22, "rms_fermi_velocity_1e5_m_per_s": 2.96, "resistivity_times_mean_free_path_1e-16_ohm_m2": 32.5, "lowest_plasma_frequency_eV": 1.98, "highest_plasma_frequency_eV": 2.5, "resistivity_times_mean_free_path_along_best_axis_1e-16_ohm_m2": 26.3, "resistivity_times_mean_free_path_along_worst_axis_1e-16_ohm_m2": 40.7}, "structure": {"cell": {"a": 11.439, "b": 9.634, "c": 6.13}, "sites": [["Tb", "4c", 0.0779, 0.25, 0.1506], ["Tb", "8d", 0.1488, 0.5115, 0.6109], ["Ga", "4c", 0.0044, 0.25, 0.6312], ["Ga", "4c", 0.253, 0.25, 0.8192], ["Ga", "4c", 0.3034, 0.25, 0.4062], ["Ga", "8d", 0.0891, 0.5548, 0.1279]], "relaxed_in": "r²SCAN", "starting_structure": "a calculated one from the Materials Project"}, "ground_state": {"method": "r²SCAN", "program": "our DFT code", "energy_above_hull_meV_per_atom": 25, "magnetic_order_without_4f_moments": "none"}, "notes_on_the_results": {"notes": ["The plasma frequency is 2.50 eV along b, 2.16 along a and 1.98 along c, with a root mean square of 2.22. On their own k-mesh, these sums have 0.46 states per eV and atom at the Fermi level.", "The resistivity times λ is 26.3 × 10⁻¹⁶ Ω m² along b, 33.7 along a and 40.7 along c, with a harmonic mean of 32.5.", "The remaining notes are on the crystal's structure and ground state.", "An estimate puts this formula's other structure higher. It rests on a stored DFT result in VASP's r²SCAN, shifted by a fit to the scale of our DFT code's r²SCAN. Only the shift depends on a structure that a learned potential relaxed."]}, "run_times": {"this_property": ["Our DFT code, r²SCAN single point with band energies, 9 runs (32 atoms, 72 k-points): from 36 s (bands at 69 k-points) to 4.7 min (bands at 990 k-points) on 16 vCPUs, summing to 19 min.", "BoltzTraP2, band interpolation and Boltzmann transport, 5 runs (32 atoms, 10 bands): from 3 s (30 irreducible k-points) to 7 s (990 irreducible k-points) on 4 vCPUs (Intel Xeon), summing to 20 s.", "Together these used 5.1 vCPU-hours."]}}